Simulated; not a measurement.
{"formula": "SrIn2O4", "space_group": "Pnma", "property": "formation and cohesive energy", "units": {"formation energy": "eV per atom", "cohesive energy": "eV per atom"}, "notes": ["The measured volume is a single paper's, mostly at room temperature, and other papers' can differ from it by 1 or 2%.", "These energies are for 0 K, without zero-point motion, and without spin–orbit coupling unless their method names it.", "The starting structure is a measured one from the Crystallography Open Database, with 28 atoms in the primitive cell.", "A method without structure_from relaxed the crystal itself. Its time sums all of its runs on this crystal, with any search of magnetic orders. A method with structure_from starts from that ground state, whose runs its time leaves out, and so does one with relaxed_again_from, which then relaxes the crystal by its own method. Runs on elements and free atoms, which many crystals share, are mostly left out too. Machines differ, so like runs' times can differ severalfold. K-points are counted before symmetry."], "calculated": {"the local density approximation": [{"method": "LDA", "program": "our DFT code", "notes": ["Its PAW files were made for PBE, and in tests two programs' LDA formation energies typically differed by 0.01 eV per atom, and by 0.02 in oxides."], "values": {"formation energy": -2.299}, "volume_above_measured_percent": -2.4, "vCPU_hours": 0.14, "longest_run": "Our DFT code, LDA single point (28 atoms, 108 k-points): 28 s on 4 vCPUs (AMD EPYC)"}], "GGAs": [{"method": "BLYP", "program": "our DFT code", "values": {"formation energy": -1.977}, "volume_above_measured_percent": 8.8, "vCPU_hours": 0.23, "longest_run": "Our DFT code, BLYP relaxation (28 atoms, 24 k-points, 6 steps): 28 s on 4 vCPUs (AMD EPYC)"}, {"method": "PBE", "program": "VASP 6.6.1", "values": {"formation energy": -1.944}, "volume_above_measured_percent": 5.0}, {"method": "PBE", "program": "our DFT code", "values": {"formation energy": -1.94}, "volume_above_measured_percent": 5.0, "vCPU_hours": 0.14, "longest_run": "Our DFT code, PBE single point (28 atoms, 108 k-points): 25 s on 4 vCPUs (AMD EPYC)"}, {"method": "PBEsol", "program": "our DFT code", "values": {"formation energy": -2.047}, "volume_above_measured_percent": 0.8, "vCPU_hours": 0.16, "longest_run": "Our DFT code, PBEsol single point (28 atoms, 108 k-points): 28 s on 4 vCPUs (AMD EPYC)"}, {"method": "PBEsol", "program": "VASP 6.6.1", "values": {"formation energy": -2.056}, "volume_above_measured_percent": 0.7}, {"method": "revPBE", "program": "our DFT code", "values": {"formation energy": -1.785}, "volume_above_measured_percent": 7.4, "vCPU_hours": 0.19, "longest_run": "Our DFT code, revPBE single point (28 atoms, 108 k-points): 28 s on 4 vCPUs (AMD EPYC)", "notes_on_the_results": {"notes": ["Its formation energy is from fcc Sr (space group Fm-3m, ferromagnetic in revPBE, unlike the real metal), tetragonal In (space group I4/mmm) and O₂ molecules."]}}, {"method": "RPBE", "program": "our DFT code", "values": {"formation energy": -1.77}, "volume_above_measured_percent": 8.3, "vCPU_hours": 0.23, "longest_run": "Our DFT code, RPBE relaxation (28 atoms, 24 k-points, 6 steps): 28 s on 4 vCPUs (AMD EPYC)", "notes_on_the_results": {"notes": ["Its formation energy is from fcc Sr (space group Fm-3m, ferromagnetic in RPBE, unlike the real metal), tetragonal In (space group I4/mmm) and O₂ molecules."]}}], "GGAs with dispersion forces": [{"method": "BEEF-vdW", "program": "VASP 6.6.1", "values": {"formation energy": -1.991}, "volume_above_measured_percent": 6.2}, {"method": "optB86b-vdW", "program": "VASP 6.6.1", "values": {"formation energy": -2.156}, "volume_above_measured_percent": 2.4}, {"method": "optB88-vdW", "program": "VASP 6.6.1", "values": {"formation energy": -2.21}, "volume_above_measured_percent": 3.6}, {"method": "PBE+D3", "program": "our DFT code", "values": {"formation energy": -2.05}, "volume_above_measured_percent": 2.8, "vCPU_hours": 0.13, "longest_run": "Our DFT code, PBE+D3 single point (28 atoms, 108 k-points): 25 s on 4 vCPUs (AMD EPYC)", "notes_on_the_results": {"notes": ["Its formation energy is from fcc Sr (space group Fm-3m), fcc In (space group Fm-3m, not its usual form) and O₂ molecules."]}}, {"method": "rev-vdW-DF2", "program": "VASP 6.6.1", "values": {"formation energy": -2.134}, "volume_above_measured_percent": 2.7}, {"method": "revPBE+D3", "program": "our DFT code", "values": {"formation energy": -1.995}, "volume_above_measured_percent": 3.0, "vCPU_hours": 0.17, "longest_run": "Our DFT code, revPBE+D3 single point (28 atoms, 108 k-points): 28 s on 4 vCPUs (AMD EPYC)", "notes_on_the_results": {"notes": ["Its formation energy is from fcc Sr (space group Fm-3m), fcc In (space group Fm-3m, not its usual form) and O₂ molecules."]}}, {"method": "rVV10", "program": "VASP 6.6.1", "values": {"formation energy": -2.147}, "volume_above_measured_percent": 5.9, "notes_on_the_results": {"notes": ["Its formation energy is from fcc Sr (space group Fm-3m), fcc In (space group Fm-3m, not its usual form) and O₂ molecules."]}}, {"method": "vdW-DF-cx", "program": "VASP 6.6.1", "values": {"formation energy": -2.113}, "volume_above_measured_percent": 1.3}, {"method": "vdW-DF2", "program": "VASP 6.6.1", "values": {"formation energy": -2.173}, "volume_above_measured_percent": 10.6}, {"method": "vdW-DF3-opt2", "program": "VASP 6.6.1", "values": {"formation energy": -2.169}, "volume_above_measured_percent": 2.2}], "meta-GGAs": [{"method": "LAK", "program": "VASP 6.6.1", "values": {"formation energy": -2.308}, "volume_above_measured_percent": 4.5}, {"method": "MS2", "program": "VASP 6.6.1", "values": {"formation energy": -2.054}, "volume_above_measured_percent": 1.5}, {"method": "revTPSS", "program": "VASP 6.6.1", "notes": ["In our tests this functional took one or more elements, which it isn't run on, to energies that seem too low by over 0.1 eV per atom. A compound could do the same."], "values": {"formation energy": -2.036}, "volume_above_measured_percent": 2.2}, {"method": "r²SCAN", "program": "our DFT code", "values": {"formation energy": -2.242, "cohesive energy": 4.81}, "volume_above_measured_percent": 1.5, "vCPU_hours": 0.24, "longest_run": "Our DFT code, r²SCAN single point (28 atoms, 108 k-points): 46 s on 4 vCPUs (Intel Xeon Platinum 8259CL)", "notes_on_the_results": {"notes": ["Its formation energy is from fcc Sr (space group Fm-3m, ferromagnetic in r²SCAN, unlike the real metal; the moments lower it by about 8 meV per atom), tetragonal In (space group I4/mmm) and O₂ molecules."]}}, {"method": "r²SCAN", "program": "VASP 6.6.1", "values": {"formation energy": -2.247, "cohesive energy": 4.79}, "volume_above_measured_percent": 1.5, "notes_on_the_results": {"notes": ["Its formation energy is from fcc Sr (space group Fm-3m, ferromagnetic in r²SCAN, unlike the real metal; the moments lower it by about 8 meV per atom), tetragonal In (space group I4/mmm) and O₂ molecules."]}}, {"method": "r²SCAN", "program": "ABINIT 10.8.3", "notes": ["With this program's PAW files, the formation energies of some oxides, nitrides and fluorides lay 0.04 to 0.07 eV per atom from another program's in tests."], "values": {"formation energy": -2.237}, "volume_above_measured_percent": 1.4, "notes_on_the_results": {"notes": ["Its formation energy is from fcc Sr (space group Fm-3m, ferromagnetic in r²SCAN, unlike the real metal; the moments lower it by about 8 meV per atom), fcc In (space group Fm-3m) and O₂ molecules."]}}, {"method": "r²SCAN+D3", "program": "our DFT code", "values": {"formation energy": -2.297}, "volume_above_measured_percent": 0.5, "vCPU_hours": 0.25, "longest_run": "Our DFT code, r²SCAN+D3 single point (28 atoms, 24 k-points, spin-polarised): 19 s on 4 vCPUs (AMD EPYC)", "notes_on_the_results": {"notes": ["Its formation energy is from fcc Sr (space group Fm-3m, ferromagnetic in r²SCAN+D3, unlike the real metal; the moments lower it by about 8 meV per atom), fcc In (space group Fm-3m, not its usual form) and O₂ molecules."]}}, {"method": "r²SCAN+D4", "program": "our DFT code", "values": {"formation energy": -2.291}, "volume_above_measured_percent": 0.8, "vCPU_hours": 0.27, "longest_run": "Our DFT code, r²SCAN+D4 single point (28 atoms, 24 k-points, spin-polarised): 22 s on 4 vCPUs (AMD EPYC)", "notes_on_the_results": {"notes": ["Its formation energy is from fcc Sr (space group Fm-3m, ferromagnetic in r²SCAN+D4, unlike the real metal; the moments lower it by about 8 meV per atom), fcc In (space group Fm-3m, not its usual form) and O₂ molecules."]}}, {"method": "r²SCAN+rVV10", "program": "our DFT code", "values": {"formation energy": -2.314, "cohesive energy": 4.98}, "volume_above_measured_percent": 0.5, "vCPU_hours": 0.27, "longest_run": "Our DFT code, r²SCAN+rVV10 single point with band energies (28 atoms, 24 k-points, bands at 71 k-points): 20 s on 16 vCPUs (AMD EPYC)", "notes_on_the_results": {"notes": ["Its formation energy is from fcc Sr (space group Fm-3m, ferromagnetic in r²SCAN+rVV10, unlike the real metal; the moments lower it by about 8 meV per atom), fcc In (space group Fm-3m) and O₂ molecules."]}}, {"method": "SCAN", "program": "VASP 6.6.1", "values": {"formation energy": -2.236}, "volume_above_measured_percent": 0.8, "notes_on_the_results": {"notes": ["Its formation energy is from fcc Sr (space group Fm-3m, ferromagnetic in SCAN, unlike the real metal), tetragonal In (space group I4/mmm) and O₂ molecules."]}}], "hybrid functionals": [{"method": "B3LYP", "program": "our DFT code", "values": {"formation energy": -2.099}, "volume_above_measured_percent": 4.3, "vCPU_hours": 2.0, "longest_run": "Our DFT code, B3LYP relaxation (28 atoms, 12 k-points, 6 steps): 5.6 min on 16 vCPUs (Intel Xeon)"}, {"method": "HSE06", "program": "our DFT code", "values": {"formation energy": -2.012}, "volume_above_measured_percent": 1.1, "vCPU_hours": 0.94, "longest_run": "Our DFT code, HSE06 relaxation (28 atoms, 12 k-points, 4 steps): 1.8 min on 16 vCPUs (AMD EPYC)", "notes_on_the_results": {"notes": ["Its formation energy is from fcc Sr (space group Fm-3m, ferromagnetic in the lowest state that our search found in HSE06, unlike the real metal; the moments lower it by about 5 meV per atom), tetragonal In (space group I4/mmm) and O₂ molecules."]}}, {"method": "HSE06", "program": "VASP 6.6.1", "values": {"formation energy": -2.024}, "volume_above_measured_percent": 1.0}, {"method": "HSE06+D3", "program": "our DFT code", "values": {"formation energy": -2.143}, "volume_above_measured_percent": -1.7, "vCPU_hours": 0.65, "longest_run": "Our DFT code, HSE06 single point with band energies (28 atoms, 24 k-points, bands at 3 k-points): 40 s on 16 vCPUs (AMD EPYC)", "notes_on_the_results": {"notes": ["Its formation energy is from fcc Sr (space group Fm-3m, ferromagnetic in the lowest state that our search found in HSE06+D3, unlike the real metal; the moments lower it by about 5 meV per atom), fcc In (space group Fm-3m, not its usual form) and O₂ molecules."]}}, {"method": "HSEsol", "program": "our DFT code", "values": {"formation energy": -2.111}, "volume_above_measured_percent": -1.7, "vCPU_hours": 3.6, "longest_run": "Our DFT code, HSEsol relaxation (28 atoms, 12 k-points, 6 steps): 9.8 min on 16 vCPUs (AMD EPYC)", "notes_on_the_results": {"notes": ["Its formation energy is from fcc Sr (space group Fm-3m, ferromagnetic in the lowest state that our search found in HSEsol, unlike the real metal), tetragonal In (space group I4/mmm) and O₂ molecules."]}}, {"method": "PBE0", "program": "our DFT code", "values": {"formation energy": -2.039}, "volume_above_measured_percent": 0.9, "vCPU_hours": 0.93, "longest_run": "Our DFT code, PBE0 relaxation (28 atoms, 12 k-points, 5 steps): 64 s on 16 vCPUs (Intel Xeon)"}, {"method": "r²SCAN0", "program": "our DFT code", "values": {"formation energy": -2.244}, "volume_above_measured_percent": -0.7, "vCPU_hours": 0.93, "longest_run": "Our DFT code, r²SCAN0 single point with band energies (28 atoms, 24 k-points, bands at 3 k-points): 77 s on 16 vCPUs (Intel Xeon)", "notes_on_the_results": {"notes": ["Its formation energy is from fcc Sr (space group Fm-3m, ferromagnetic in the lowest state that our search found in r²SCAN0, unlike the real metal), tetragonal In (space group I4/mmm) and O₂ molecules."]}}, {"method": "r²SCANh", "program": "our DFT code", "values": {"formation energy": -2.242}, "volume_above_measured_percent": 0.5, "vCPU_hours": 0.67, "longest_run": "Our DFT code, r²SCAN single point (28 atoms, 108 k-points): 46 s on 4 vCPUs (Intel Xeon Platinum 8259CL)", "notes_on_the_results": {"notes": ["Its formation energy is from fcc Sr (space group Fm-3m, ferromagnetic in the lowest state that our search found in r²SCANh, unlike the real metal; the moments lower it by about 15 meV per atom), tetragonal In (space group I4/mmm) and O₂ molecules."]}}]}, "without_a_value": [{"methods": ["AM05 in VASP"], "why": "It ran, and gave no value of this that we count. Its report says: Elemental O couldn't be calculated in AM05, so there is no formation energy."}, {"methods": ["r²SCAN-L in VASP"], "why": "Our set-up doesn't run it."}, {"methods": ["OFR2 in VASP"], "why": "Our set-up doesn't run it."}]}